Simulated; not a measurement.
{"formula": "LaAu3Si", "space_group": "I4mm", "property": "Bader charges", "method": {"name": "r²SCAN, with Bader's analysis of the density", "program": "our DFT code", "known_error": "In our tests on over 100 crystals, our DFT code's and VASP's mean charges of an element differed by 0.01 e in the median, and by about 0.3 e at most, in perchlorates, where our DFT code's match a calculation with all the electrons."}, "notes": ["Sites are numbered by element in the order of the structure's list, and are given only where an element's atoms differ by 0.05 e or more.", "A Bader charge is not an oxidation state: in a salt it's usually smaller, and in an alloy it also counts how the atoms share the space.", "Our own script averages the atoms' charges, and gives any maximum of the density on a bond between two like atoms of a non-metal or metalloid to those atoms.", "Electrons between the atoms, as in an electride, count as an atom's unless the density has a maximum there.", "The values leave out spin–orbit coupling."], "structure": {"cell": {"a": 4.522, "c": 10.258}, "sites": [["La", "2a", 0, 0, 0], ["Au", "2a", 0, 0, 0.4076], ["Au", "4b", 0, 0.5, 0.2385], ["Si", "2a", 0, 0, 0.6395]], "relaxed_in": "r²SCAN", "starting_structure": "a calculated one from the Alexandria database"}, "values": {"mean_charges_e": {"La": 1.75, "Au": -0.86, "Si": 0.82}, "charges_of_unlike_sites_e": {"Au1": -0.94, "Au2": -0.82}, "mean_basin_volumes_Å3": {"La": 21.6, "Au": 23.5, "Si": 12.6}}, "ground_state": {"method": "r²SCAN", "program": "our DFT code", "energy_above_hull_meV_per_atom": 2, "magnetic_order": "none"}, "run_times": {"this_property": ["Our DFT code, r²SCAN single point with Bader charges (5 atoms, 864 k-points): 22 s on 4 vCPUs (AMD EPYC)."]}}